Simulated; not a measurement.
{"property": "capture of carriers at a defect's level", "host": "bixbyite In₂O₃", "formula": "In2O3", "space_group": "Ia-3", "defect": "N on a site of O next to a vacancy of O", "symbol": "N_O–v_O", "level": "(+3/+2)", "method": "Every value is calculated by DFT, and not measured, in our plane-wave PAW DFT code. Each is under its method's name: the screened hybrid HSE06; DD-r²SCAN, which is r²SCAN with a share of 1/ε∞ = 0.232 of unscreened exact exchange; the middle-range hybrid HISS; or plain r²SCAN, whose gap is too narrow. The cell has 160 sites, on r²SCAN's lattice, with one mean-value k-point and smooth cutoffs centred on 510 eV (HSE06 and HISS) and 540 eV (DD-r²SCAN and r²SCAN). Each charge's start came from a search of many sites, shapes and spins in r²SCAN and HSE06, on an earlier build. HSE06 relaxed those starts. To find two states that a downhill path joins, one charge's structure is then given the other charge and relaxed. Each method relaxed both states at those spins, and followed each along the line through the minima, with closed shells kept unpolarised. Lower electronic states were searched for at both minima's structures, and not at the other points. The points take a looser SCF tolerance than the default, which moved a test's energy by under 0.2 meV. Where the carrier leaves its orbital on the defect, the difference of the two curves is extended as a straight line. Levels have Kumagai and Oba's correction (Phys. Rev. B 89, 195205), and count from that method's own band edges. The ions beyond the cell are added, as a second vibration that a point charge displaces, to the relaxation energies, Huang–Rhys factors, light, barriers and cross-sections. Cross-sections follow Alkauskas, Yan and Van de Walle (Phys. Rev. B 90, 075202), on each method's anharmonic curves. All take HSE06's electron–phonon coupling with the bands within 26 meV of the edge, uncorrected for the cell's charge, and a point charge's Sommerfeld factor at HSE06's harmonic mean mass. That analysis is by our own code. There is no spin–orbit coupling, dispersion term, vibrational entropy or narrowing of the gap by vibrations.", "lab_check": {"result": "This kind missed most of the marks that were set before it was compared with measurements. Only its levels passed. The figures are HSE06's, mostly for Si, Ge and GaN, and no gate oxide or silicon nitride was checked.", "levels": "Passed in HSE06 and DD-r²SCAN, and missed in the other two. 55 of 57 were found, and missed by 0.13 eV on average (10% of the gap), and by up to 0.67. DD-r²SCAN's missed by 0.13, HISS's by 0.18 and r²SCAN's by 0.28. Differences within a host missed by 0.14 eV, which is 90% of their mean size, though those over 0.2 eV had the right sign in 93% of pairs. The only three in oxides (Ga₂O₃ and ZnO) were all about 0.4 eV too shallow (34 to 71% of their depth). HSE06's gaps of GaN and AlN are 8% too narrow, and the other hybrids' 5 to 16% too wide. Oxides' gaps may be further off.", "relaxation_energies": "Missed. 20 were too large by 0.17 eV on average (53% of the measured mean), as an offset and not a factor, and the other hybrids' were larger still. In GaN about 0.07 eV of that comes from how the measured ones are defined. Changes within a host were good to 28%, and those over 0.1 eV had the right sign in 96% of pairs. Ten phonon energies were 37% too low, largely as they leave out the ions beyond the cell.", "light": "Missed. All 16 energies were too low, by 0.45 eV on average (17%; DD-r²SCAN's missed by 12% and HISS's by 11%) and by up to 1.3 in ZnO, though changes over 0.2 eV within a host all had the right sign. Ten widths in GaN were within 11% on average, but their order was unreliable.", "cross_sections": "Missed badly. 30 of 44 got a value. The 16 that release under three times their relaxation energy were off by a median factor of 10, and by up to 10⁵. The other 14 were off by a median factor of about 6,000, and by up to 10¹⁰ or more, nearly all too low, as were all 7 at attractive centres.", "barriers": "Missed. The cross-sections' own had a value for only 11, which missed by 0.02 eV on average, or as much as their size. Of the 16 classical barriers on the curves, 8 were under 0.1 eV, and the rest were 0.12 to 2.3 eV. So a high barrier or a small cross-section here doesn't show that the real capture is slow."}, "known_error": "A random sample, of 69 levels of 25 defects, was repeated in HSE06 in a cell about twice as large, at one k-point. In gaps over 2 eV the levels moved by 0.3% of the gap on average, the relaxation energies by 1.5% of their mean and the barriers by 5% of theirs. In narrower gaps those were 1.3%, 7% and 27%, the last mostly in a few cases. Cross-sections typically moved under twofold, but at worst by over 10⁵ (in Ge). By the later, fuller set of those repeats, about one in nine distances between the minima, and one in seven Huang–Rhys factors, moved by 10% or more. Searching 26 crossings in all coordinates changed their barriers by about 20% of their mean, and lowered 5 by over 0.1 eV. In a small cell, VASP's HSE06 repeated 172 sums of the two relaxation energies to 0.3% of their mean in the wider gaps, and to 0.5% in the narrower. In one more it ended in another electronic state, and was 55% higher. A barrier that rests on an extended curve is rough. Searching 61 defects again, with three times the random moves, found a lower state at 7 of their 183 stable charges (4%).", "definitions": "Q is the mass-weighted distance along the straight line from the higher charge's minimum (x = 0) to the lower's (x = 1). A charge's relaxation energy is its energy at the other's structure above its own minimum. Its phonon energy is from the cell's curvature along Q about that minimum, and its Huang–Rhys factor counts the phonons in its relaxation. A barrier on the curves is the least classical energy at which the two states meet, with the carrier at its band's edge. Tunnelling or a crossing off the line can make a real activation energy far lower, and a repulsive centre's field adds to it. Marcus's is (released − λ)²/4λ, for the mean relaxation energy λ, where the two are within twofold. A capture is inverted if it releases more than the final charge's relaxation energy. Light's energies are vertical ones, between the level and that band's edge. They're given where they lie in the gap and both charges keep the carrier on the defect, and don't show that it glows. A width is at half height, for a Gaussian. It takes one vibration along the line for all those in the cell, and so is narrower than they would give wherever soft and stiff ones both take part. A cross-section is for direct capture by many phonons alone, into one final structure, and is the coefficient over √(3kT/m), with the density-of-states mass. It leaves out capture through excited or hydrogen-like states, other vibrations, Auger capture and light, so a real one can be far larger. The carrier is taken to be in its band, though many oxides trap holes by themselves. A host's atom between the sites, with an empty site beside it, has sometimes just swung aside by about 1 Å, with its bonds whole. A small v is a vacancy.", "notes_with_values_in_HSE06_unless_they_name_another_method": ["In this host HSE06 traps a hole with no defect, about 0.12 eV from its band's edge. So a defect binds one only by as much as its level is deeper than that.", "Some of these results are doubtful; see the notes after them."], "band_gap_eV": {"HSE06": 2.6, "DD-r²SCAN": 3.52, "HISS": 3.55, "r²SCAN": 1.67}, "level_above_valence_band_eV": {"HSE06": 2.38, "DD-r²SCAN": 2.91, "HISS": 3.09}, "distance_between_the_minima_u½Å": {"HSE06": 1.23, "DD-r²SCAN": 2.61, "HISS": 2.72}, "longest_move_of_an_atom_Å": {"HSE06": 0.06, "DD-r²SCAN": 0.14, "HISS": 0.14}, "part_of_each_relaxation_energy_from_ions_beyond_the_cell_eV": 0.22, "states": [{"charge": 3, "net_spin_μB": 0, "structure_in_HSE06": "One N lies 0.66 Å from a 4-fold site of O, with 1 O at 1.54 Å and 3 In at 2.18 to 2.21 Å. A 4-fold site of O is empty, 2.71 Å from the N. Of the host's other atoms, these have drawn apart: In–O from 2.23 to 3.28 Å.", "relaxation_energy_eV": {"HSE06": 0.32, "DD-r²SCAN": 0.68, "HISS": 0.75}, "phonon_energy_meV": {"HSE06": 23, "DD-r²SCAN": 23, "HISS": 24}, "Huang_Rhys_factor": {"HSE06": 7.4, "DD-r²SCAN": 23.0, "HISS": 25.0}}, {"charge": 2, "net_spin_μB": 1, "structure_in_HSE06": "One N lies 0.68 Å from a 4-fold site of O, with 1 O at 1.54 Å and 3 In at 2.19 to 2.21 Å. A 4-fold site of O is empty, 2.73 Å from the N. Of the host's other atoms, these have drawn apart: In–O from 2.23 to 3.25 Å.", "relaxation_is_a_rough_one_from_an_extended_curve_in": "HSE06, DD-r²SCAN and HISS", "relaxation_energy_eV": {"HSE06": 0.26, "DD-r²SCAN": 0.57, "HISS": 0.64}, "phonon_energy_meV": {"HSE06": 11, "DD-r²SCAN": 18, "HISS": 19}, "Huang_Rhys_factor": {"HSE06": 6.5, "DD-r²SCAN": 22.0, "HISS": 25.0}}], "electron_capture": {"reaction": "N_O–v_O(+3) + e⁻ → N_O–v_O(+2)", "centre": "attractive", "energy_released_eV": {"HSE06": 0.22, "DD-r²SCAN": 0.61, "HISS": 0.45}, "barrier_rests_on_an_extended_curve_in": "HSE06, DD-r²SCAN and HISS", "barrier_on_the_curves_eV": {"HSE06": 0.0, "DD-r²SCAN": 0.0, "HISS": 0.01}, "Marcus's_barrier_eV": {"HSE06": 0.0, "DD-r²SCAN": 0.0, "HISS": 0.02}, "absorbed_light_that_frees_the_carrier_eV": {"HSE06": 0.55, "DD-r²SCAN": 1.29, "HISS": 1.21}, "no_cross_section": "No usable electron–phonon coupling was obtained."}, "hole_capture": {"reaction": "N_O–v_O(+2) + h⁺ → N_O–v_O(+3)", "centre": "repulsive", "energy_released_eV": {"HSE06": 2.38, "DD-r²SCAN": 2.91, "HISS": 3.09}, "barrier_rests_on_an_extended_curve_in": "HSE06", "barrier_on_the_curves_eV": {"HSE06": "over 2.5", "DD-r²SCAN": 1.45, "HISS": 1.48}, "Marcus's_barrier_eV": {"HSE06": "over 2.5", "DD-r²SCAN": 2.1, "HISS": 2.06}, "emitted_light_eV": {"HSE06": 2.06, "DD-r²SCAN": 2.23, "HISS": 2.34}, "its_width_at_0_K_eV": {"HSE06": 0.34, "DD-r²SCAN": 0.41, "HISS": 0.42}, "doubts_on_the_cross_section": "In HSE06 the capture releases over three times its relaxation energy, where one vibration gives far too little, and other routes usually take over. A point charge overstates the repulsion of so heavy or weakly screened a carrier.", "direct_multiphonon_cross_section_at_300_K_cm²": {"HSE06": "under 1e-24", "DD-r²SCAN": "under 1e-24", "HISS": "under 1e-24"}, "in_HSE06": {"coupling_eV_per_u½Å": 0.0014, "coupling_taken_at": "N_O–v_O(+2)", "Sommerfeld_factor_at_300_K": 2.3e-10}}, "agreement_between_methods": {"the_level_lies": {"in the gap's upper half": "HSE06, DD-r²SCAN and HISS"}, "the_lower_barrier_on_the_curves_is": {"the electron's": "HSE06, DD-r²SCAN and HISS"}, "the_electron's_capture_is": {"not inverted": "HSE06 and HISS", "inverted": "DD-r²SCAN"}, "the_hole's_capture_is": {"inverted": "HSE06, DD-r²SCAN and HISS"}, "range_of_λ_among_the_hybrids_as_percent_of_its_mean": 76}, "atoms_in_HSE06": {"orbital_that_takes_the_carrier": "By Löwdin's projections at x = 0.5 and one k-point, which can make like atoms differ, it has no more than 5% on any atom, and 36% on the half of the atoms that is furthest from the defect.", "bonds_and_near_distances_that_change_most_Å_from_+3_to_+2": ["In4–In5 4.271 → 4.169", "In1–In4 4.263 → 4.161", "In9–O5 2.423 → 2.361", "In1–In5 3.697 → 3.635", "In7–O2 2.327 → 2.292", "In8–O2 2.261 → 2.234", "In3–N1 2.215 → 2.191", "In4–O6 2.118 → 2.141", "O1–In6 2.405 → 2.383"], "shortest_distances_between_a_vacancy's_neighbours_Å": ["In–In 3.58 → 3.54 (3.36 in the perfect crystal)", "In–In 3.67 → 3.62 (3.37 in the perfect crystal)", "In–In 3.68 → 3.62 (3.37 in the perfect crystal)", "In–In 3.70 → 3.64 (3.36 in the perfect crystal)", "In–In 4.26 → 4.16 (3.84 in the perfect crystal)", "In–In 4.27 → 4.17 (3.86 in the perfect crystal)"], "columns": "atom | place at x = 0, in Å from the defect's middle | move to x = 1, in Å | moments at x = 0 and 1, in μB | Bader charges likewise", "nearest_atoms": ["N1 | -0.37 -0.45 -1.22 | -0.02 -0.03 -0.01 | 0.00 0.02 | -0.91 -0.91", "O1 | -1.38 -1.60 -1.17 | -0.02 -0.02 0.01 | 0.00 0.01 | -0.93 -0.93", "In1 | -1.18 1.38 -0.34 | 0.04 0.00 0.03 | 0.00 0.05 | 1.84 1.79", "In2 | 1.55 -0.93 -0.29 | 0.00 0.01 0.01 | 0.00 0.04 | 1.86 1.82", "In3 | -0.93 -1.09 -3.27 | 0.00 0.01 0.00 | 0.00 0.01 | 1.95 1.94", "In4 | 2.05 1.48 2.44 | -0.05 -0.02 -0.03 | 0.00 0.08 | 1.90 1.82", "O2 | 2.85 -0.02 1.16 | 0.05 0.00 -0.01 | 0.00 0.02 | -1.29 -1.29", "In5 | -1.15 -1.33 2.17 | 0.03 0.04 -0.01 | 0.00 0.05 | 1.92 1.88", "O3 | 0.43 -2.22 0.97 | 0.01 -0.02 -0.01 | 0.00 0.01 | -1.30 -1.30", "O4 | -2.33 0.04 0.93 | -0.02 0.01 0.00 | 0.00 0.01 | -1.29 -1.30", "O5 | 0.35 2.24 3.32 | 0.00 0.04 0.04 | 0.00 0.02 | -1.31 -1.31", "In6 | -3.54 -1.40 -0.11 | 0.00 0.00 0.00 | 0.00 0.01 | 1.97 1.96", "In7 | 4.05 1.42 -0.23 | 0.00 -0.01 0.01 | 0.00 0.01 | 1.98 1.96", "In8 | 4.08 -1.13 2.70 | 0.00 0.00 -0.01 | 0.00 0.01 | 1.97 1.96", "O6 | 3.16 2.88 3.57 | -0.01 -0.02 -0.02 | 0.00 0.00 | -1.31 -1.31", "In9 | 1.58 3.62 4.89 | -0.01 -0.01 -0.01 | 0.00 0.01 | 1.97 1.96"]}, "curves_in_HSE06": {"columns": "x | Q in u½Å | the cell's energy in eV above its own minimum, of N_O–v_O(+3) | of N_O–v_O(+2). Brackets mark a point that the curve leaves out, as one charge's electrons are changing their state there or before it, and a dash one that wasn't obtained.", "points": ["-5.27 | -6.49 | 2.595 | (2.676)", "-3.84 | -4.72 | 1.394 | (1.490)", "-2.49 | -3.06 | 0.594 | (0.694)", "-1.19 | -1.46 | 0.138 | (0.224)", "0.00 | 0.00 | 0.000 | (0.032)", "0.25 | 0.31 | 0.006 | 0.016", "0.50 | 0.62 | 0.025 | 0.006", "0.75 | 0.92 | 0.056 | 0.001", "1.00 | 1.23 | 0.100 | 0.000", "3.39 | 4.17 | (1.163) | 0.214", "4.63 | 5.70 | (2.183) | 0.674", "5.80 | 7.13 | – | 1.415", "7.09 | 8.72 | – | 2.606"]}, "host_crystal": {"primitive_cell_Å": ["5.0785 5.0785 5.0785", "5.0785 -5.0785 -5.0785", "-5.0785 5.0785 -5.0785"], "supercell_matrix": [[-1, 1, 0], [-1, -1, -2], [-1, -2, -1]], "nearest_image_Å": 14.4, "means_over_directions_in_r²SCAN": {"optical_permittivity": 4.31, "static_permittivity": 10.5, "mean_longitudinal_optical_phonon_meV": 70}, "masses_of_one_band_and_valley_in_HSE06": {"electron": {"density_of_states": 0.22, "harmonic_mean": 0.22}, "hole": {"density_of_states": 5.0, "harmonic_mean": 4.4}}}, "notes_on_the_results": {"notes_with_values_in_HSE06_unless_they_name_another_method": ["N_O–v_O(+3) is never the lowest charge (a negative U), by at least 0.05 eV: +4 and +1 are equal at 0.97 eV from the valence band's edge.", "This N_O–v_O(+2) lies 1.42 eV above the lowest that was found at that charge, and so is metastable. The level between the two charges' lowest states is at 0.96 eV from the valence band's edge.", "N_O–v_O(+2) is never the lowest charge (a negative U), by at least 0.04 eV: +4 and +1 are equal at 0.97 eV from the valence band's edge.", "In the search for starts this pair at +3 lay above its separated parts at every Fermi level, so there it isn't bound, and would last only while they can't move.", "In HSE06 the carrier's orbital reaches across much of the cell, so its values may depend on the cell's size.", "In r²SCAN a carrier spread over the cell on relaxing, so there are no values."]}, "run_times": ["HSE06 relaxation and search for lower electronic states in our DFT code, 4 runs (159 atoms): 25 to 99 s each on one H100.", "HSE06 in our DFT code: both charges' relaxations, the points of both curves, and the searches for lower electronic states (159 atoms): 183 s on one H100.", "HSE06 relaxation of the perfect supercell, and band edges in the primitive cell, in our DFT code (160 atoms): 18 s on one H200.", "HSE06 electron–phonon couplings with the band edges in our DFT code (159 atoms): 161 s on one H100.", "DD-r²SCAN in our DFT code: both charges' relaxations, the points of both curves, and the searches for lower electronic states (159 atoms): 247 s on one H100.", "DD-r²SCAN relaxation of the perfect supercell, and band edges in the primitive cell, in our DFT code (160 atoms): 17 s on one H100.", "HISS in our DFT code: both charges' relaxations, the points of both curves, and the searches for lower electronic states (159 atoms): 251 s on one H100.", "HISS relaxation of the perfect supercell, and band edges in the primitive cell, in our DFT code (160 atoms): 38 s on one H200.", "r²SCAN in our DFT code: both charges' relaxations, the points of both curves, and the searches for lower electronic states (159 atoms): 896 s on 32 vCPUs (Intel Xeon 6975P-C).", "r²SCAN relaxation of the perfect supercell, and band edges in the primitive cell, in our DFT code (160 atoms): 28 s on 32 vCPUs (AMD EPYC)."]}